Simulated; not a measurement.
{"property": "charge levels of a point defect", "host": "wurtzite ZnO", "formula": "ZnO", "space_group": "P6_3mc", "defect": "N on a site of O", "symbol": "N_O", "method": "The defects' values and the gaps are calculated by DFT, and not measured. The main ones are the hybrid HSE06's, with PBE0's and r²SCAN's beside them where those were obtained. The program is the DFT code, a plane-wave PAW code, at 420 eV, with one mean-value k-point in each supercell. In every functional the cell is held at r²SCAN's lattice, and the host's sites and the distances between them are r²SCAN's. At each charge r²SCAN relaxed many starts in the small cell (sites, bonds made or broken, spins and random moves), and the best of those in the main cell. HSE06 then relaxed the best few at the charges that might be stable, with further starts where a carrier might settle on one atom. PBE0, whose gap is wider, relaxed HSE06's lowest states again. Charged cells have Kumagai and Oba's correction (Phys. Rev. B 89, 195205), by our own code, with the static permittivity. Band edges are the perfect crystal's in the same functional, a hybrid's from a coarse mesh plus r²SCAN's change to a fine one, and they aren't shifted to the measured gap. As a check of the size, r²SCAN's lowest structures were relaxed again in the large cell. There is no spin–orbit coupling, dispersion term or vibrational energy. Each run's spin is collinear and fixed. Open shells with no net spin were tried only on dangling bonds in a covalent crystal, or where some moments had turned over by themselves. Holes on separate anions were mostly tried only with parallel spins, so their net spin is undecided.", "known_error": "Against 60 measured levels of pairs, most of them in Si and none a deep one in an oxide, this method's HSE06 missed by 0.09 eV on average and by at most 0.42, so close levels or spins may be in the wrong order, and 14 of the 60 came out metastable or at or beyond a band's edge. Against 18 measured binding energies HSE06 missed by 0.21 eV on average and by at most 0.74, nearly always binding too strongly. Other functionals' values weren't checked against measurements. Levels in wide-gap oxides and nitrides are probably less sure, since they move with the share of exact exchange. The large cell moved about 95% of r²SCAN's levels and bindings by 0.09 eV or less, though it tends to move a layered host's further. Searching 61 defects again, with three times the random moves, found a lower state in HSE06 for 5 of them, by 0.2 to 0.5 eV, and at 7 of 183 stable charges.", "definitions": "Each charge has the lowest sites, shape and spin that were found for it, so a level may join states on unlike sites. Levels are thermodynamic. Stable charges, structures and unlabelled values are HSE06's. A level at or just beyond an edge is of a localised state, and may lie inside the real gap, above all where HSE06's is too narrow. Another functional's values are for the same charges, from its own valence band, and may lie outside its own gap. They're left out where no such state was obtained in it, or its lowest isn't counted. A state isn't counted if a carrier has over 30% of its weight spread on the far half of the atoms, so shallow, hydrogen-like levels are missing, and such a donor or acceptor shows as charged across the gap. Nor is one in which the host breaks down at an extreme charge, by joining its anions with more holes than the parts bring or by further atoms leaving their sites, though most that have a milder charge's shape do count, as do most pairs with v_O at +2. Such states weren't searched in full. A state's energy is its cell's less the perfect cell's, with its electrons exchanged at the valence band's top and no reservoir for its atoms. Its nearest atoms are in Å from its middle. An atom's moment is the spin in its share of the cell, which can be a neighbour's dangling bond's. A small v is a vacancy.", "notes_with_values_in_HSE06_unless_they_name_another_method": ["Some of these results are doubtful; see the notes after them."], "band_gap_eV": {"HSE06": 2.53, "PBE0": 3.21, "r2SCAN": 1.24}, "stable_charges_in_HSE06": [3, 0, -1], "charge_transition_levels": [{"transition": "(+3/0)", "above_valence_band_eV": {"HSE06": 0.49, "PBE0": 0.86, "r2SCAN": -0.55, "r2SCAN_in_the_large_cell": -0.56}, "below_conduction_band_in_HSE06_eV": 2.04}, {"transition": "(0/-1)", "above_valence_band_eV": {"HSE06": 1.39, "PBE0": 1.76, "r2SCAN": 0.65, "r2SCAN_in_the_large_cell": 0.64}, "below_conduction_band_in_HSE06_eV": 1.14}], "levels_of_metastable_charges_between": [{"transition": "(+3/+2)", "above_valence_band_eV": {"HSE06": 0.79, "PBE0": 1.16}, "below_conduction_band_in_HSE06_eV": 1.74}, {"transition": "(+2/+1)", "above_valence_band_eV": {"HSE06": 0.33, "PBE0": 0.7}, "below_conduction_band_in_HSE06_eV": 2.2}, {"transition": "(+1/0)", "above_valence_band_eV": {"HSE06": 0.35, "PBE0": 0.72, "r2SCAN": -0.1, "r2SCAN_in_the_large_cell": -0.1}, "below_conduction_band_in_HSE06_eV": 2.18}], "states": [{"method": "HSE06", "charge": 5, "stable_for_fermi_levels_eV": null, "net_spin_μB": 0, "structure": "One O lies between the sites, with 1 N at 1.23 Å, 1 O at 2.09 Å and 2 Zn at 2.18 to 2.43 Å. One N lies between the sites, with 2 O at 1.23 to 1.24 Å and 1 Zn at 2.13 Å. A 4-fold site of O is empty, 1.66 Å from the O and 1.72 Å from the N. A 4-fold site of O is empty, 1.60 Å from the O and 2.57 Å from the N. The two empty sites are 3.21 Å apart. Those two atoms are 1.23 Å apart. Of the host's other atoms, these have drawn together: Zn–O from 3.23 to 2.25 Å, Zn–Zn from 3.21 to 2.69 Å and Zn–O from 3.23 to 2.17 Å. Of the host's other atoms, these have drawn apart: Zn–O from 1.97 to 2.64 Å and O–Zn from 1.98 to 2.83 Å.", "energy_eV": {"HSE06": 185.067}, "of_which_Kumagai_Oba_correction_eV": 4.113}, {"method": "HSE06", "charge": 4, "stable_for_fermi_levels_eV": null, "net_spin_μB": 1, "structure": "One N lies between the sites, with 2 O at 1.32 to 1.36 Å and 1 Zn at 2.00 Å. A 4-fold site of O is empty, 1.85 Å from the N. Of the host's other atoms, these have drawn apart: Zn–O from 1.97 to 2.66 Å, Zn–O from 1.98 to 3.32 Å and Zn–O from 1.97 to 2.57 Å. Its largest moments, in μB, are 0.58 on N, 0.21 on O and 0.12 on O.", "energy_eV": {"HSE06": 184.669}, "of_which_Kumagai_Oba_correction_eV": 2.701}, {"method": "HSE06", "charge": 3, "stable_for_fermi_levels_eV": [0.0, 0.49], "net_spin_μB": 2, "structure": "One O lies between the sites, with 1 N at 1.24 Å and 2 Zn at 2.18 to 2.49 Å. One N lies between the sites, with 1 O at 1.24 Å and 1 Zn at 2.08 Å. A 4-fold site of O is empty, 1.00 Å from the O and 2.22 Å from the N. Those two atoms are 1.24 Å apart. Of the host's other atoms, these have drawn together: Zn–Zn from 3.21 to 2.68 Å, O–Zn from 3.23 to 2.13 Å and Zn–Zn from 3.21 to 2.68 Å. Its largest moments, in μB, are 1.06 on N and 0.66 on O.", "energy_eV": {"HSE06": 184.425}, "of_which_Kumagai_Oba_correction_eV": 1.456, "nearest_atoms": ["O 0.00 0.04 0.13", "N 0.00 0.67 -0.93", "Zn 0.00 -1.04 -2.11", "Zn 0.00 1.62 1.64", "Zn -1.92 -1.83 1.52", "Zn 1.92 -1.83 1.52", "Zn 1.81 2.20 -1.03", "Zn -1.81 2.20 -1.03"], "next_state_found": {"method": "HSE06", "higher_by_eV": {"HSE06": 0.07}, "net_spin_μB": 2, "structure": "One N lies between the sites, with 1 O at 1.24 Å and 1 Zn at 2.08 Å. A 4-fold site of O is empty, 1.01 Å from the N. Of the host's other atoms, these have drawn together: Zn–Zn from 3.21 to 2.69 Å, O–Zn from 3.23 to 2.14 Å and Zn–Zn from 3.21 to 2.69 Å. Of the host's other atoms, these have drawn apart: Zn–O from 1.97 to 3.01 Å and O–Zn from 1.97 to 3.00 Å. Its largest moments, in μB, are 1.07 on N and 0.65 on O."}}, {"method": "HSE06", "charge": 2, "stable_for_fermi_levels_eV": null, "net_spin_μB": 1, "structure": "One N lies 0.92 Å from a 4-fold site of O, with 1 O at 1.35 Å and 3 Zn at 1.93 to 2.13 Å. Of the host's other atoms, these have drawn apart: Zn–O from 1.97 to 2.92 Å and O–Zn from 1.97 to 2.91 Å. Its largest moments, in μB, are 0.50 on N and 0.35 on O.", "energy_eV": {"HSE06": 185.213}, "of_which_Kumagai_Oba_correction_eV": 0.654}, {"method": "HSE06", "charge": 1, "stable_for_fermi_levels_eV": null, "net_spin_μB": 2, "structure": "One N lies on a 4-fold site of O, with 4 Zn at 2.01 to 2.25 Å. Its largest moments, in μB, are 1.43 on N.", "energy_eV": {"HSE06": 185.547}, "of_which_Kumagai_Oba_correction_eV": 0.19}, {"method": "HSE06", "charge": 0, "stable_for_fermi_levels_eV": [0.49, 1.39], "net_spin_μB": 1, "structure": "One N lies on a 4-fold site of O, with 4 Zn at 1.96 to 2.01 Å. Its largest moments, in μB, are 0.69 on N.", "energy_eV": {"HSE06": 185.901}, "of_which_Kumagai_Oba_correction_eV": 0, "nearest_atoms": ["N 0.00 0.00 0.00", "Zn -0.01 -1.84 0.68", "Zn 1.66 0.91 0.55", "Zn -1.67 0.91 0.55", "Zn -0.01 0.11 -2.01"]}, {"method": "HSE06", "charge": -1, "stable_for_fermi_levels_eV": [1.39, 2.53], "net_spin_μB": 0, "structure": "One N lies on a 4-fold site of O, with 4 Zn at 1.91 Å.", "energy_eV": {"HSE06": 187.293}, "of_which_Kumagai_Oba_correction_eV": 0.187, "nearest_atoms": ["N 0.00 0.00 0.00", "Zn 1.57 0.90 0.60", "Zn 0.00 -1.81 0.60", "Zn -1.57 0.90 0.60", "Zn 0.00 0.00 -1.91"]}], "search": {"charges_tried": [-3, -2, -1, 0, 1, 2, 3, 4, 5, 6, 7], "r2SCAN_relaxations_in_the_small_cell": 582, "r2SCAN_relaxations_in_the_main_cell": 51, "HSE06_relaxations": 34}, "host_crystal": {"lattice": "relaxed in r²SCAN", "primitive_cell_Å": ["3.2351 0.0000 0.0000", "-1.6176 2.8017 0.0000", "0.0000 0.0000 5.2112"], "atoms_Å": ["Zn 0.0000 1.8678 5.2096", "Zn 1.6176 0.9339 2.6040", "O 0.0000 1.8678 1.9767", "O 1.6176 0.9339 4.5823"], "static_permittivity_in_r2SCAN_xx_yy_zz": [8.8, 8.8, 9.7], "supercells": {"small": {"atoms": 72, "nearest_image_Å": 10}, "main": {"atoms": 140, "nearest_image_Å": 12.4, "matrix": [[2, 4, -1], [1, -3, -1], [-4, -3, -1]], "k_point": [0.23, -0.23, 0.25]}, "large": {"atoms": 280, "nearest_image_Å": 16}}}, "notes_on_the_results": {"notes_with_values_in_HSE06_unless_they_name_another_method": ["N_O(+3) has more of the host's atoms off their sites than at -1, so its further carriers may be held by the rearranged host as much as by the defect."]}, "run_times": ["search of many r²SCAN relaxations, four at a time, in the small cell, 11 runs (72 atoms): 344 to 2,353 s each on 16 vCPUs (AMD EPYC).", "r²SCAN relaxation, in the main cell, 52 runs: 40 to 362 s each on 8 vCPUs (AMD EPYC).", "HSE06 band edges, in the primitive cell (4 atoms): 8 s on 32 vCPUs (AMD EPYC).", "r²SCAN band edges, in the primitive cell, 2 runs (4 atoms): 5 to 10 s each on 32 vCPUs (AMD EPYC).", "HSE06 relaxation, in the main cell, 35 runs: 5 to 29 s each on one H100.", "r²SCAN relaxation, in the large cell: 57 s on 32 vCPUs (AMD EPYC).", "r²SCAN relaxation, in the large cell, 7 runs: 5 to 11 s each on one H100.", "PBE0 relaxation, in the main cell, 8 runs: 5 to 12 s each on one H100.", "PBE0 band edges, in the primitive cell (4 atoms): 7 s on 32 vCPUs (AMD EPYC)."]}